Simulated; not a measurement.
{"formula": "Ba2ZnMoN4", "space_group": "Pmmn", "property": "spin–orbit splittings at the band edges", "method": {"name": "r²SCAN with spin–orbit coupling", "program": "dft", "known_error": "In our tests on 11 semiconductors with no atom heavier than tellurium, r²SCAN's split-off energies were typically 5% under the measured ones (in Carrier and Wei, arXiv:cond-mat/0403409), while its gaps are usually too narrow, and its spin splittings have had only one test against measurement (Sakano et al., arXiv:1205.3005)."}, "notes": ["The bands, and so the gap, were made self-consistent with spin–orbit coupling, with no atom moved.", "The crystal has an inversion, which with time reversal keeps every level twofold, so no band's spins are split.", "Coordinates of k are in the reciprocal axes of the conventional cell.", "The remaining notes are on the crystal's structure and ground state.", "The gap in r²SCAN is typically 20 to 30% too narrow, by our tests."], "values": {"r²SCAN_gap_without_the_coupling_eV": 1.44, "r²SCAN_gap_with_the_coupling_eV": 1.45, "valence_top_at": "near k = (0.17, 0, 0.5)", "conduction_bottom_at": "zone-boundary point k = (0, 0, 0.5)", "valence_spin_splitting_meV": 0, "valence_spin_splitting_coefficient_α_eV_Å": 0, "conduction_spin_splitting_meV": 0, "conduction_spin_splitting_coefficient_α_eV_Å": 0}, "structure": {"origin_choice": 2, "cell": {"a": 6, "b": 7.089, "c": 6.535}, "sites": [["Ba", "4e", 0.25, 0.5018, 0.2431], ["Zn", "2a", 0.25, 0.25, 0.6925], ["Mo", "2b", 0.25, 0.75, 0.6832], ["N", "4e", 0.25, 0.5206, 0.8311], ["N", "4f", 0.5054, 0.25, 0.4866]], "relaxed_in": "r²SCAN", "starting_structure": "a calculated one from the Alexandria database"}, "ground_state": {"method": "r²SCAN", "program": "dft", "energy_above_hull_meV_per_atom": 23, "magnetic_order": "none"}, "notes_on_the_results": {"notes": ["Without the coupling, neither edge is a threefold level that lies clear of the other bands, so no split-off energy is given."]}, "run_times": {"this_property": ["r²SCAN+SOC single point with band energies (16 atoms, 36 k-points, with a search for the band edges over many further k-points): 11 s on 16 vCPUs (AMD EPYC)."]}}